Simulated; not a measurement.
{"formula": "MnB2", "space_group": "P6/mmm", "property": "sound speeds, the Debye temperature, and rough estimates of the thermal conductivity", "method": {"name": "Christoffel's equation for sound, starting from the crystal as relaxed in SCAN", "program": "VASP 6.6.1", "run_in": "SCAN", "by_quantity": ["Debye temperature, longitudinal speed of sound, transverse speed of sound: SCAN, from the elastic constants"], "in_general": "The elastic constants, from strained cells in the ground state's own method, give the speeds and the Debye temperature. Cahill's model gives the conductivity of a glass, and Slack's formula a rough one for the crystal, with no scattering calculated and the anharmonicity guessed from Poisson's ratio. In our test on 51 measured crystals, with r²SCAN's elastic constants, Slack's was typically off by a factor of 2.6, either way. The ground state's own program gives the stresses. Our own scripts fit the elastic constants to them, and apply the published formulas."}, "structure": {"cell": {"a": 3, "c": 3.009}, "sites": [["Mn", "1a", 0, 0, 0], ["B", "2d", "1/3", "2/3", 0.5]], "relaxed_in": "SCAN", "starting_structure": "a measured one from the Crystallography Open Database"}, "values": {"longitudinal_sound_speed_of_a_polycrystal_in_km/s": 8.95, "shear_sound_speed_of_a_polycrystal_in_km/s": 5.6, "Debye_mean_of_the_sound_speeds_in_km/s": 6.09, "highest_sound_speed_in_any_direction_in_km/s": 10.19, "lowest_sound_speed_in_any_direction_in_km/s": 4.91, "acoustic_impedance_of_a_polycrystal_in_MRayl": 48.5, "Debye_temperature_from_the_elastic_constants_in_K": 913, "least_lattice_thermal_conductivity_at_300_K_by_Cahill's_model_in_W/(m_K)": 1.82, "lattice_thermal_conductivity_at_300_K_by_Slack's_formula_in_W/(m_K)": null}, "notes_on_the_results": {"notes": ["Sound, from the elastic constants by VASP's SCAN: in a polycrystal 8.95 km/s lengthwise and 5.60 in shear, from a bulk modulus of 207 GPa, a shear modulus of 170 GPa and a density of 5.42 g/cm³. Its acoustic impedance is 48.5 MRayl.", "The three waves' speeds in km/s are 10.19, 6.45 and 4.91 along a; 7.61, 4.91 and 4.91 along c. Over all directions they range from 4.91 to 10.19.", "Debye temperature: 913 K, from a mean speed of 6.09 km/s, which is over the single crystal's directions and weights the slowest waves most.", "Cahill's model gives 1.82 W/(m K) at 300 K for the conductivity that its lattice would have as a glass, which is roughly the least that it could have.", "In SCAN it is a metal, whose electrons carry and scatter heat, so Slack's estimate is left out."]}, "run_times": {"this_calculation": ["The learned potential PET-OMat, finite-difference Hessian to precondition DFT's relaxation, 5 runs (6 atoms): 1 to 7 s each on 4 vCPUs (Intel Xeon), summing to 17 s.", "VASP, SCAN relaxation in a fixed cell for the elastic constants, 3 runs (6 atoms, 5,819 k-points, spin-polarised, 1 step): 4.7 to 7.6 min each on 16 vCPUs, summing to 18 min.", "VASP, SCAN relaxation in a fixed cell for the elastic constants, 2 runs (6 atoms, 5,819 k-points, spin-polarised): 22 min (2 steps) and 36 min (3 steps) on 32 vCPUs (AMD EPYC).", "Together these used 36 vCPU-hours."]}}